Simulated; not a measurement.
{"material": "amorphous Si₅₆Al₄₄ oxide", "family": "silicate glasses and oxynitrides", "design": {"base": "Si", "second": "Al", "second_percent": 44, "third": null, "third_percent": 0, "fourth": null, "fourth_percent": 0, "nitrogen": 0}, "nominal_atomic_percent": {"Al": 15.83, "O": 64.03, "Si": 20.14}, "method": "The learned potential PET-MAD-S 1.6 cooled 6 melts of about 101 atoms (starting temperature 3900 to 4300 K) at 86 to 95 K/ps, with its pressure corrected to DFT's, to 45% of their starting temperature, and then to 300 K in a few ps. r²SCAN+rVV10 then relaxed each glass's atoms and volume at 0 K. Springs kept the hot anions from pairing. So fast a quench leaves more disorder than a real glass has, and the composition may really crystallise or unmix. VASP then calculated the cells in r²SCAN+rVV10 at one k-point, without spin. A cell counts as relaxed if no force is over 0.15 eV/Å. A learned potential proposes how the ions follow a strain or a field, and directions in which it slides are pinned. That can leave one cell's modulus a fifth too high. The moduli are Voigt's averages, an upper bound. Neighbours are counted within 1.32 times the cation's usual distance to its three nearest anions, and their means are over the cations. The mean bond length averages each kind of bond's median. The formation energy is from the elements' crystals and molecules, whose runs had their own cutoff and k-meshes, with no correction. The electrons' responses are plain r²SCAN's. The spectrum is of independent electrons on a finer mesh, with the empty bands raised by HSE06's shift. Tauc's line is fitted where α is 30,000 to 200,000 per cm, and no gap is given where it ends well below the cells' lowest transitions. The index is at 633 nm, from ε∞ in a finite field, with that spectrum's dispersion.", "check_against_measurements": {"summary": "Against measurements on dense films and bulk glasses of oxides and oxynitrides, this method's mean error, and its root-mean-square error in a change, were: density 1% low and 5% (45 cases); Young's modulus 18% low and 21% (29 cases); index 1% high and 3% (34 cases); dielectric constant κ 3% low and 37% (76 cases); Tauc gap 13% low and 23% (31 cases, and 1 with no value). Over amorphous materials of all sorts, they were 1% high and 2% for 50 bond lengths, and 1% high and 13% for 53 coordination numbers. No formation energy or thermal conductivity was compared.", "properties": {"density": {"bar": "met", "least_change_taken_as_resolved": "12%"}, "Young's modulus": {"bar": "missed, with an error in a change of 21% (23% among films), against a bar of 11% and 64% for predicting no change", "least_change_taken_as_resolved": "26%"}, "refractive index": {"bar": "missed, with an error in a change of 4.1% among films, against a bar of 3.5% and 19% for predicting no change", "least_change_taken_as_resolved": "7%"}, "dielectric constant κ": {"bar": "missed, with an error in a change of 37% (45% among films), against a bar of 15% and 90% for predicting no change", "least_change_taken_as_resolved": "45%"}, "Tauc gap": {"bar": "missed, with an error in a change of 23%, against a bar of 9% and 39% for predicting no change", "least_change_taken_as_resolved": "26%"}, "mean bond length": {"bar": "missed, with an error in a change of 2.7% among films, against a bar of 2% and 22% for predicting no change", "least_change_taken_as_resolved": "4%"}, "mean coordination number": {"bar": "missed, with an error in a change of 13% (15% among films), against a bar of 10% and 69% for predicting no change", "least_change_taken_as_resolved": "17%"}}}, "density_g_per_cm3": {"mean": 2.533, "standard_error": 0.049, "cells": 6}, "youngs_modulus_gpa": {"mean": 86.455, "standard_error": 3.33, "cells": 6}, "refractive_index": {"mean": 1.535, "standard_error": 0.015, "cells": 4}, "static_dielectric_constant": {"mean": 5.1, "standard_error": 0.284, "cells": 4}, "tauc_gap_ev": {"mean": 6.464, "standard_error": 0.07, "cells": 4}, "mean_coordination": {"mean": 4.124, "standard_error": 0.02, "cells": 6}, "mean_bond_length_angstrom": {"mean": 1.696, "standard_error": 0.002, "cells": 6}, "formation_energy_ev_per_atom": {"mean": -3.022, "standard_error": 0.007, "cells": 6}, "reuss_lower_bound_on_youngs_modulus_gpa": 78.205, "neighbours": {"Al": {"O": {"number": 4.281, "median_distance_angstrom": 1.786}}, "O": {"Al": {"number": 1.059, "median_distance_angstrom": 1.786}, "Si": {"number": 1.258, "median_distance_angstrom": 1.621}}, "Si": {"O": {"number": 4.0, "median_distance_angstrom": 1.621}}}, "spectrum": {"note": "Near and below the gap it includes the defect states that so fast a quench leaves.", "photon_energy_ev": [5.5, 6.0, 6.5, 7.0, 7.5, 8.0, 8.5, 9.0, 9.5], "epsilon_2": [0.001, 0.006, 0.021, 0.057, 0.149, 0.295, 0.473, 0.677, 0.85]}, "notes_on_the_results": {"remarks": ["HSE06's highest filled and lowest empty levels at Γ, which may be a defect's, lie 5.90, 5.58, 5.95, 6.04 eV apart in the cells. It puts the six levels on each side of the gap 1.14 eV further apart, on average, than r²SCAN does.", "Tauc's line is fitted to the cells' mean r²SCAN spectrum of independent electrons, raised by that much, where α is 30,000 to 200,000 cm⁻¹. α first reaches 10,000 cm⁻¹ at 6.95 eV and 100,000 cm⁻¹ at 8.40 eV.", "The cells' own indices are 1.562, 1.549, 1.493, 1.536, and those cells' mean density is 2.508 g/cm³."]}, "run_times": ["melt and quench on the learned potential PET-MAD-S 1.6 (with VASP's single points, to correct its pressure), 6 runs (100 to 103 atoms): 3,738 to 7,213 s each on 4 vCPUs (AMD EPYC, Intel Xeon).", "r²SCAN+rVV10 relaxation in VASP, 6 runs (100 to 103 atoms): 244 to 468 s each on 16 vCPUs (AMD EPYC).", "r²SCAN response to a field in VASP, 4 runs (100 to 103 atoms): 892 to 1,540 s each on 16 vCPUs (AMD EPYC).", "r²SCAN response to a field in VASP (again, by damped steps, as the Born charges had missed their sum rule), 4 runs (100 to 103 atoms): 1,380 to 2,627 s each on 16 vCPUs (AMD EPYC, Intel Xeon).", "r²SCAN+rVV10 force constants in VASP, 4 runs (100 to 103 atoms): 452 to 737 s each on 16 vCPUs (AMD EPYC).", "r²SCAN+rVV10 elastic constants in VASP, 6 runs (100 to 103 atoms): 549 to 1,084 s each on 16 vCPUs (AMD EPYC, Intel Xeon).", "HSE06 levels in VASP, 4 runs (100 to 103 atoms): 92 to 136 s each on 16 vCPUs (AMD EPYC, Intel Xeon).", "r²SCAN optical spectrum in VASP, 4 runs (100 to 103 atoms): 300 to 641 s each on 16 vCPUs (Intel Xeon)."]}